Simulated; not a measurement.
{"formula": "C14H20Br2O2", "space_group": "P2_1/c", "property": "Bader charges", "method": {"name": "r²SCAN+rVV10, with Bader's analysis of the density", "program": "our DFT code", "known_error": "In our tests on over 100 crystals, our DFT code's and VASP's mean charges of an element differed by 0.01 e in the median, and by about 0.3 e at most, in perchlorates, where our DFT code's match a calculation with all the electrons."}, "notes": ["Sites are numbered by element in the order of the structure's list, and are given only where an element's atoms differ by 0.05 e or more.", "A Bader charge is not an oxidation state: in a salt it's usually smaller, and in an alloy it also counts how the atoms share the space.", "Our own script averages the atoms' charges, and gives any maximum of the density on a bond between two like atoms of a non-metal or metalloid to those atoms.", "The remaining notes are on the crystal's structure and ground state.", "In a crystal of molecules, the gap in r²SCAN+rVV10 was typically 35 to 45% narrower than by G₀W₀ in our tests."], "structure": {"cell": {"a": 8.304, "b": 12.442, "c": 6.967, "beta": 97.06}, "sites": [["C", "4e", 0.0266, 0.1356, 0.3028], ["C", "4e", 0.1259, 0.1106, 0.1384], ["C", "4e", 0.123, 0.5663, 0.2043], ["C", "4e", 0.2814, 0.1764, 0.1568], ["C", "4e", 0.3478, 0.5456, 0.0251], ["C", "4e", 0.4197, 0.0312, 0.6546], ["C", "4e", 0.4315, 0.5757, 0.8714], ["H", "4e", 0.0096, 0.7203, 0.2032], ["H", "4e", 0.0523, 0.1268, -0.0003], ["H", "4e", 0.1019, 0.1232, 0.4414], ["H", "4e", 0.0904, 0.0192, 0.7002], ["H", "4e", 0.1549, 0.0247, 0.1398], ["H", "4e", 0.2062, 0.582, 0.3359], ["H", "4e", 0.2545, 0.2625, 0.1534], ["H", "4e", 0.3553, 0.1603, 0.0407], ["H", "4e", 0.356, 0.1595, 0.2936], ["H", "4e", 0.3602, 0.0567, 0.7764], ["O", "4e", 0.2024, 0.5921, 0.0384], ["Br", "4e", 0.3397, 0.6813, 0.6953]], "relaxed_in": "r²SCAN+rVV10", "starting_structure": "a measured one from the Crystallography Open Database"}, "values": {"mean_charges_e": {"C": 0.15, "H": 0.02, "O": -1.16, "Br": -0.05}, "charges_of_unlike_sites_e": {"C1": 0.04, "C2": 0.03, "C3": 0.45, "C4": -0.01, "C5": 0.59, "C6": 0.02, "C7": -0.08, "H1": 0.01, "H2": -0.01, "H3": 0.0, "H4": 0.02, "H5": 0.0, "H6": 0.04, "H7": -0.01, "H8": 0.0, "H9": 0.02, "H10": 0.08}, "mean_basin_volumes_Å3": {"C": 8.9, "H": 6.7, "O": 13.4, "Br": 33.9}}, "ground_state": {"method": "r²SCAN+rVV10", "program": "our DFT code", "energy_above_hull_meV_per_atom": 157, "magnetic_order": "none"}, "run_times": {"this_property": ["Our DFT code, r²SCAN+rVV10 single point with Bader charges (76 atoms, 60 k-points): 52 s on 16 vCPUs (Intel Xeon)."]}}